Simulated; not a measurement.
{"formula": "Ca3Mn2O7", "space_group": "Cmc2_1", "property": "orbital make-up of the electronic states", "method": {"name": "r²SCAN+U (U = 1.7 eV on Mn), with Löwdin's projections of the states", "program": "our DFT code", "known_error": "In our tests on eleven compounds of Cr to Ni, VASP's U, which acts on other orbitals than our DFT code's, gave the d states 1 to 9 points more of the valence edge, in one made the lowest empty state another band's, and moved the d states' centre up by up to 0.4 eV and the anion's p down by up to 0.6 in the five where those were compared, while another choice of orbitals often changes a share by 10 to 60% of itself."}, "notes": ["Our DFT code projects the states on free atoms' orbitals, made orthogonal by Löwdin's method, and our own script averages over energy, so counts and shares are approximate.", "A shell's centre is the mean energy of the middle 80% of its filled states, over all its element's atoms, and its marks are the means around their 10% and 90% points. Its count includes its share of the bonds, so a formally empty shell has one too.", "What a shell has below the lowest energy that is counted, as in the 2s bands of N, O and F, is left out, so its count can be short.", "Energies are from the valence-band top, and states are counted down to −12 eV. A shell may have gaps between its marks, so its centre is a mean and needn't be a level. Weight in a distant band can pull a mark far out, and the centre too.", "The U lowers the filled states of the shell that it acts on and raises the empty ones, so these figures depend on its size.", "The shares of the highest filled and the lowest empty state are means over any states that are degenerate with them. Those within 0.3 eV can differ, since a flatter band nearby can outweigh that state.", "The rest of the states lies in shells that aren't named, such as most elements' outer s, or in no orbital, as between the atoms. Most metals' empty p shells aren't projected on, so their neighbours' counts and shares take in part of that weight.", "The empty d shell of Ca is projected on for the shares, and not for the counts.", "The d shell of Ca is wide enough to take in part of the neighbours' states, so its weight in the filled states can be too high.", "The remaining notes are on the crystal's structure and ground state.", "In our tests on oxides, the gap in r²SCAN with a U missed measured ones by 0.5 eV on average, and was about as often too wide as too narrow.", "r²SCAN+U can choose the wrong magnetic order, or give one to a crystal that really has none."], "structure": {"cell": {"a": 19.328, "b": 5.244, "c": 5.243}, "sites": [["Ca", "4a", 0, 0.253, 0], ["Ca", "8b", 0.1866, 0.2562, 0.9436], ["Mn", "8b", 0.098, 0.2492, 0.4688], ["O", "4a", 0, 0.1929, 0.46], ["O", "8b", 0.0866, 0.4618, 0.7574], ["O", "8b", 0.108, 0.0373, 0.1822], ["O", "8b", 0.1955, 0.2913, 0.4743]], "relaxed_in": "r²SCAN+U (U = 1.7 eV on Mn)", "starting_structure": "a measured one from the Crystallography Open Database"}, "values": {"filled_shells": {"Mn 3d": {"electrons_per_atom": 4.8, "centre_eV": -3.8, "lower_mark_eV": -5.3, "upper_mark_eV": -0.8}, "O 2p": {"electrons_per_atom": 5.1, "centre_eV": -2.06, "lower_mark_eV": -4.8, "upper_mark_eV": -0.3}}, "shares_within_0.3_eV_of_the_valence_band_top_percent": {"O 2p": 88, "Mn 3d": 8, "Ca 3d": 3, "the rest": 2}, "shares_within_0.3_eV_of_the_conduction_band_bottom_percent": {"Mn 3d": 76, "O 2p": 14, "Ca 3d": 1, "the rest": 9}, "shares_of_the_highest_filled_state_percent": {"O 2p": 94, "Mn 3d": 2, "Ca 3d": 2, "the rest": 2}, "shares_of_the_lowest_empty_state_percent": {"Mn 3d": 81, "O 2p": 9, "Ca 3d": 1, "the rest": 9}}, "ground_state": {"method": "r²SCAN+U", "program": "our DFT code", "energy_above_hull_meV_per_atom": 5, "magnetic_order": "antiferromagnetic"}, "run_times": {"this_property": ["Our DFT code, r²SCAN+U single point with density of states, 2 runs (24 atoms, 5×5×5 k-mesh, 11×11×11 k-mesh for the density of states, spin-polarised): 5.3 to 7.5 min each on 16 vCPUs (AMD EPYC).", "Of these, the runs added for the analysis of the shells (methods run: r²SCAN+U) used 2.0 vCPU-hours.", "Of these, the runs added for the analysis of the band edges (methods run: r²SCAN+U) used 84 vCPU-minutes.", "A calculation may also rest on runs that weren't added for it."]}}